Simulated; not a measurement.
{"property": "adsorption energy", "adsorbate": "Hacac", "adsorbate_name": "acetylacetone (enol)", "adsorbate_formula": "C5H8O2", "surface": "bare θ-TaN(0001), ending in Ta", "series": ["Adsorption of Hacac on the bare close-packed faces of TiN, TaN and WC, changing the compound"], "definition": "The energy of the slab with one adsorbate, less those of the relaxed clean slab and the free adsorbate, so that a negative one means binding. It has no zero-point, thermal or spin–orbit term.", "method": "Plane-wave PAW DFT, with a dipole correction and Gaussian smearing of 0.2 eV, extrapolated to none. r²SCAN+rVV10 relaxed the slabs at a cutoff of 570 eV with a shifted 2×2 mesh, and their energies are single points with a shifted 3×3 mesh. rev-vdW-DF2 and vdW-DF2 each relaxed the lowest structure and its references again, with no search of its own (so a looser form may be lower in it) and with the slab scaled to its own lattice, at 510 eV (570 for vdW-DF2). The free adsorbate is in a box, at Γ with 0.01 eV of smearing, relaxed from a conformer that the learned potential OrbMol chose. The DFT code's cutoffs are the middle of a smooth edge, and its single points have its search for lower electronic states. The slab's runs have no spin.", "slab": "The slab was cut from the bulk crystal, with 7 atomic layers, and Ta outermost on both sides. The lowest 3 are held at the bulk's places. Its cell has 48 Ta and 36 N, and one adsorbate on one side, which is 1.12 per nm².", "search": "The learned potential PET-MAD with D3 and another learned potential proposed poses from 240 starts and 48 further moves. DFT took a few steps in 6 trials, and went on to relax 2. The search was for the whole molecule, and didn't look for its reactions, whose products may lie much lower. Starts were put in contact, so a barrier may lie between the gas and a structure here.", "known_errors": "Against 5 measured energies of small molecules on RuO₂, IrO₂ and TiN, r²SCAN+rVV10 failed our check. It missed them by 0.47 eV on average (41% of their mean), mostly binding too strongly. The other methods' errors in the energies were 31% in rev-vdW-DF2, 17% in vdW-DF2 and 36% in RPBE. Against the RPA on its own structures, on Cu, Ru, Mo and TiN, r²SCAN+rVV10 bound molecules more strongly by 0.42 eV on average (44%, in 38 cases), and atoms and radicals by 0.45 eV (12%, in 17). rev-vdW-DF2 did so by 21% and 13%. In 70 random cases, two searches that were at least as thorough as this one differed by over 0.05 eV in five (by up to 1.2 eV, or about 50%), and in a sixth only one of them found a minimum with the molecule whole. So a lower structure is missed in a few per cent or more. In 25 cases, 1.3 to 2 times the area moved the energy by 0.02 eV on average (1%), and 0.19 at most. On ten metallic faces two more held layers moved CO's and O's energies by 0.06 eV on average (2%), and by 0.13 at most.", "notes": ["θ-TaN has the structure of WC, and isn't the usual hexagonal phase, ε. Barrier films are mostly cubic or amorphous.", "The energies here count from a higher, metastable form."], "adsorption_energy_eV": {"r²SCAN+rVV10": -4.26, "rev-vdW-DF2": -3.64, "vdW-DF2": -2.64}, "agreement": "The 3 functionals agree on the sign. They span 1.62 eV, or 38% of r²SCAN+rVV10's value.", "log10_of_the_desorption_rate_per_s": {"about": "Only an estimate, which takes the binding energy for the barrier. Its prefactor of 1e16 per second is assumed, and could be off by two or three powers of ten. Each 0.1 eV of error in the energy is about another, and r²SCAN+rVV10 mostly binds too strongly, so the true rate is probably higher, and may lie outside the range. A reaction may come first.", "150 °C": {"r²SCAN+rVV10": -35, "range_over_the_functionals": [-35, -15]}, "300 °C": {"r²SCAN+rVV10": -21, "range_over_the_functionals": [-21, -7]}}, "in_r²SCAN+rVV10": {"geometry": {"about": "A bond here is a distance within 0.4 Å of the sum of two covalent radii, or 0.3 Å with H.", "binding": "2 of its C are each bonded to 1 Ta of the surface; 1 of its O is bonded to 3 Ta of the surface; 1 of its O is bonded to 2 Ta of the surface; 1 of its C is bonded to 2 Ta of the surface.", "bonds_to_the_surface": {"adsorbate C (which had bonds to 2 C and 1 O) to surface Ta (which had 3 N among its neighbours)": {"ang": [2.16, 2.21], "bond_index_ICOBI": [0.55, 0.58]}, "adsorbate O (which had bonds to 1 C) to surface Ta (which had 3 N among its neighbours)": {"ang": [2.1, 2.14, 2.27], "bond_index_ICOBI": [0.47, 0.44, 0.27]}, "adsorbate O (which had bonds to 1 C and 1 H) to surface Ta (which had 3 N among its neighbours)": {"ang": [2.24, 2.37], "bond_index_ICOBI": [0.32, 0.25]}, "adsorbate C (which had bonds to 2 C and 1 H) to surface Ta (which had 3 N among its neighbours)": {"ang": [2.47, 2.51], "bond_index_ICOBI": [0.3, 0.28]}}, "height_of_its_lowest_O_over_the_outermost_Ta_ang": 1.34, "its_most_changed_bonds_free_and_adsorbed_ang": {"C–O": [[1.254, 1.475], [1.312, 1.508]], "C–C": [[1.376, 1.493], [1.426, 1.478], [1.486, 1.499], [1.501, 1.488]], "O–H": [[1.036, 0.976]]}, "largest_move_in_the_slab_but_for_H_ang": {"Ta": 0.12}, "shortest_distance_to_its_periodic_images_ang": 4.88}, "parts_of_the_energy_eV": {"straining_the_slab": 0.25, "straining_the_adsorbate": 5.13, "between_its_periodic_images_without_the_slab": 0.05, "joining_the_two_in_those_shapes": -9.69}, "rVV10's_term_within_the_whole_eV": -0.74, "bader_charges_e": {"net_on_the_adsorbate's_atoms": -1.84, "at_its_closest_bonds_before_and_after": {"adsorbate C (which had bonds to 2 C and 1 O)": [0.91, 0.12], "adsorbate O (which had bonds to 1 C)": [-1.2, -1.2], "adsorbate O (which had bonds to 1 C and 1 H)": [-1.2, -1.21], "adsorbate C (which had bonds to 2 C and 1 H)": [-0.05, -0.38]}}, "dipole_of_the_free_adsorbate_debye": 3.12, "work_function_clean_and_covered_eV": [5.23, 3.69], "d_band_centre_of_the_clean_site_from_the_fermi_level_eV": {"Ta": 1.42}, "other_relaxed_structures": [{"binding": "2 of its O are each bonded to 1 Ta of the surface; 3 of its C are each bonded to 1 Ta of the surface; 2 of its C are each bonded to 2 Ta of the surface; 2 of its H are each bonded to 1 Ta of the surface.", "closest_bonds": ["adsorbate O (which had bonds to 1 C) to surface Ta (which had 3 N among its neighbours), 1.98 Å", "adsorbate C (which had bonds to 2 C and 1 H) to surface Ta (which had 3 N among its neighbours), 2.19 Å"], "energy_from_the_same_zero_eV": -4.1}], "structure": {"about": "In Å, from the slab's nearest atom, with z along the outward normal.", "cell_ang": [[10.15, 0.0, 0.0], [-5.075, 8.79, 0.0], [0.0, 0.0, 30.0]], "adsorbate": ["C -2.81 0.69 3.37", "C -2.13 1.10 2.12", "O -1.62 -0.05 1.34", "C -1.20 2.25 2.02", "C 0.29 2.31 2.05", "C 0.94 2.94 3.24", "O 0.96 1.00 1.76", "H -2.10 0.34 4.13", "H -3.54 -0.10 3.17", "H -3.35 1.55 3.78", "H -1.62 3.06 2.62", "H 2.02 3.06 3.08", "H 0.52 3.93 3.41", "H 0.78 2.34 4.15", "H 1.12 0.42 2.53"], "nearest_atoms_of_the_slab": ["Ta 0.00 0.00 0.00", "Ta -2.58 -1.41 0.00", "Ta -2.58 1.55 0.04", "Ta -0.05 3.12 0.02", "Ta 2.51 1.51 0.04", "N -1.72 0.06 -1.45", "Ta -2.59 4.49 -0.02", "N 0.82 1.53 -1.43", "Ta 2.53 -1.44 -0.03", "Ta 2.52 4.48 -0.01", "Ta -0.02 -2.90 -0.02", "Ta -5.15 0.06 -0.01", "N -1.74 3.00 -1.46"]}}, "as_the_other_functionals_relaxed_it": {"rev-vdW-DF2": {"lattice_longer_by_percent": 0.3, "bond_from_its_C_to_Ta_ang": 2.18}, "vdW-DF2": {"lattice_longer_by_percent": 2.7, "binding": "1 of its O is bonded to 3 Ta of the surface; 2 of its C are each bonded to 1 Ta of the surface; 1 of its O is bonded to 2 Ta of the surface.", "bond_from_its_O_to_Ta_ang": 2.14}}, "orbital_levels_from_the_vacuum_eV": {"about": "An empty level within 1.2 eV of the vacuum is left out.", "r²SCAN+rVV10": {"free_adsorbate": {"highest_filled": -6.14, "lowest_empty": -2.11}}}, "runs_below": "They are those on the slab with its adsorbate, and any that ran out of memory. The references' had like inputs, and are left out with their warnings. The first steps were stopped after six on purpose, which the DFT code can call a failure.", "run_times": ["relaxations with a learned potential, and not DFT (99 atoms): 38 s on one shared H100.", "search for poses with the learned potential PET-MAD-S 1.6.0 and D3 (99 atoms): 1,391 s on 16 vCPUs (Intel Xeon).", "r²SCAN+rVV10 first steps from several poses in the DFT code, 2 runs (99 atoms): 620 to 1,478 s each on 8 vCPUs (AMD EPYC).", "r²SCAN+rVV10 relaxation (99 atoms): 179 s on 8 vCPUs (AMD EPYC).", "run in the DFT code that needed more memory, 2 runs: 762 to 1,022 s each on 8 vCPUs (AMD EPYC).", "r²SCAN+rVV10 single point (99 atoms): 613 s on 16 vCPUs (AMD EPYC).", "r²SCAN+rVV10 single point (99 atoms): 1,106 s on 8 vCPUs (AMD EPYC).", "rev-vdW-DF2 relaxation (99 atoms): 287 s on 8 vCPUs (AMD EPYC).", "rev-vdW-DF2 single point (99 atoms): 178 s on 8 vCPUs (AMD EPYC).", "vdW-DF2 relaxation (99 atoms): 806 s on 8 vCPUs (AMD EPYC).", "vdW-DF2 single point (99 atoms): 285 s on 8 vCPUs (AMD EPYC)."]}